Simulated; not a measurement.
{"defect": "interstitial H", "stack": "monoclinic ZrO₂(010) between TiN(001) electrodes", "series": ["Interstitial H, in a stack of monoclinic ZrO₂(010) between TiN(001) electrodes, by its depth", "Interstitials in the middle of the oxide, in a stack of monoclinic ZrO₂(010) between TiN(001) electrodes, by the element", "Interstitial H in the middle of the oxide, for monoclinic ZrO₂ between electrodes, by the electrode"], "model": "The clean cell has 288 atoms and an area of 108 Å², with sides of 10.7 and 10.8 Å. It repeats the electrode and the oxide with no vacuum, so it's a shorted capacitor with two interfaces, whose outer planes of metal are 21.6 Å apart. The electrode is 5 atomic planes of rock-salt TiN(001). It's strained by +3.3% and −2.3% in the plane, to fit the oxide, which has r²SCAN's lattice. The oxide has its exact formula, with no further oxygen for the electrode. From interface 1 to 2, its planes of 8 cations have 12, 12, 16, 16, 16, 16, 13 and 11 O atoms before, between and after them. The electrode has drawn O outwards, so that the oxide's outer layers are rebuilt and have O vacancies of their own. The learned potential PET-MAD annealed its faces from 2200 K, with springs that kept the electrode whole and the layers from mixing. r²SCAN took the lowest of 3 such stacks, tried 14 local disturbances on it (none of the last round lowered it by over 0.06 eV), and relaxed its atoms and period. It is one model, and a real interface has many structures. This stack's scavenging energies on an inner site of N are for the electrode's middle plane. ", "method": "Plane-wave PAW DFT, with waves that fade out about a cutoff of 510 eV and end at 561, a shifted 2×2×1 k-mesh and 0.2 eV of Gaussian smearing, extrapolated to none. The meta-GGA r²SCAN and the screened hybrid HSE06 each relaxed all the atoms, and the meta-GGA LAK is a single point on r²SCAN's structures. Each functional's last run had a search for lower electronic states, and a free spin unless a note says otherwise. A hybrid gives the oxide the widest gap of these, and is the least suited to the metal. The learned potential PET-MAD relaxed 26 starts at this site. r²SCAN relaxed 3 of the resulting forms, and then the lowest with its ions moved as for a higher and a lower charge. HSE06 began from r²SCAN's lowest, from any near rival of another charge, and with those moves if a level lay near the Fermi level. Before r²SCAN's lowest form was chosen, another learned potential relaxed 64 distortions of the best so far, and r²SCAN relaxed 2 of the new forms that it gave. The lattice is the clean stack's. Every formation energy includes r²SCAN's step to a 4×4×1 mesh, which is +0.01 eV. The oxide's band edges are its bulk's in the same functional, lined up by the potential at its inner atoms. The cell is neutral, so any charge on the defect comes from the electrodes, whose Fermi level sets it. Every value is for this cell's 9.2 × 10¹³ defects per cm², with no correction to a lone defect. Inside the oxide that density favours smaller charges, lowers a positive defect's levels and raises a negative one's. No value has vibrations or temperature.", "known_errors": "Against 10 measured barriers for electrons, in stacks with stoichiometric interfaces, HSE06 was 1.34 eV off on average (42% of their size), mostly too low. That failed our check, as it did no better between like cases than predicting no change. Against 8 measured barriers for electrons, in stacks with oxidised interfaces, HSE06 was 0.80 eV off on average (25% of their size), mostly too low. That failed our check, as it did no better between like cases than predicting no change. A defect's shift of the barrier had the measured sign in 9 of 9 cases in HSE06, as a median over sites, though 7 of those medians were under 0.1 eV. No formation energy or size of a shift was checked. Where this model's barriers differ from a real gate's, a defect inside the oxide can take another charge there, and its energy differs by about its charge times that. In r²SCAN, doubling the cell's area (at one k-point) lowered the formation energies of charged defects inside the oxide by 0.07 to 0.21 eV in HfO₂ (four cases, averaging 3.5% of their mean size) and by 0.4 to 0.5 eV in SiO₂ (three, 23%). It moved two in amorphous Al₂O₃ by −0.1 and +0.7 eV, the second of which had rebuilt the small cell's glass, and two at an interface by up to 0.06 eV. A harder search, from other random starts, agreed within 0.02 eV in 22 of 23 sampled cases, and lowered one O vacancy in a glass by 1.4 eV (23%). Both used only PET-MAD. Further starts from another learned potential lowered 5 of 50 cases by over 0.1 eV, by a median of 0.4 eV (19%) and up to 4.8, and the method says whether this case had those. No search annealed, so a lower form can still be missed, above all in a glass.", "notes": ["In HSE06 and r²SCAN the bonding also changed over 5 Å from the defect (5 bonds), which is particular to this model, and the bands' shifts include that dipole. Atoms there moved by up to 2.1 Å, so in another cell the energy could differ by half an eV or more.", "In HSE06 the spins of far atoms differ from the clean stack's, which adds noise to that energy.", "Only places within 3 to 4 Å of one void were tried."], "conventions": "A formation energy exchanges atoms with H₂ molecules. Edges and peaks count from the Fermi level, and the near atoms' places from the defect, with z rising through the oxide from interface 1 to 2. The barrier runs from the Fermi level to the oxide's conduction edge, and HSE06's is for its own relaxed stack. The bands' shift fades towards a far electrode because the two are shorted. A peak is one in the density of Kohn–Sham states on the oxide's atoms near the defect, between −5 and +2.8 eV, and isn't a charge transition level. An orbital of both spins that lay wholly on those atoms would count as two states. The defect's charge state counts from the clean site, and is inferred from the count of electrons, the spin and the electrode's gain of Bader electrons, where those agree. Other charge states are given if they were found within 0.7 eV in r²SCAN, or 0.35 in HSE06. The electrode's gain is a tenth to four fifths of the charge, since the oxide's polarisation offsets part of it, and its outer layer can take part.", "formation_energy_eV": {"HSE06": -0.17, "LAK": -0.57, "r²SCAN": -0.32}, "inferred_charge_state": {"HSE06": "not clear", "LAK": "−1", "r²SCAN": "−1"}, "agreement_of_the_functionals": {"formation_energy": "the same sign in all, with a spread of 0.40 eV, or 113% of its mean size"}, "relaxed_structure": {"HSE06": {"bonds_angstrom": {"H289": {"Zr231": 2.12, "Zr207": 2.15, "Zr227": 2.19}}, "new_bonds_between_host_atoms_angstrom": {"O223–Zr229": 2.1, "O223–Zr249": 2.52, "O223–Zr255": 2.16, "O243–Zr275": 2.15, "O260–Zr275": 2.78, "O266–Zr275": 2.65}, "broken_bonds_angstrom": {"N21–Zr275": 2.89, "Zr207–O223": 3.95, "O223–Zr231": 3.86, "Zr227–O243": 4.37, "Zr229–O243": 3.77, "O237–Zr253": 2.92, "O267–Zr273": 3.13}, "largest_move_of_a_host_atom_angstrom": {"within 5 Å": 2.93, "beyond": 2.03}, "near_atoms_angstrom": {"H289": [0.0, 0.0, 0.0], "Zr231": [-0.12, -1.74, 1.21], "Zr207": [-1.0, 1.17, -1.5], "Zr227": [1.67, 1.16, 0.83], "O213": [0.46, 2.36, -0.43], "O235": [1.48, -0.57, 1.89], "O212": [2.56, 0.06, -0.71], "O211": [-2.59, 0.02, -0.63], "O247": [-1.18, -0.51, 2.44], "O199": [-0.93, -0.58, -2.56], "O216": [1.33, -2.54, -0.34], "O219": [-1.29, -2.56, -0.45], "O223": [0.14, 1.98, 2.19], "O217": [-2.18, 2.51, -0.29], "Zr204": [2.6, -1.66, -1.87], "O195": [0.27, 2.03, -2.99], "Zr203": [-2.67, -1.68, -1.86]}}, "r²SCAN": {"bonds_angstrom": {"H289": {"Zr231": 2.13, "Zr207": 2.15, "Zr227": 2.18}}, "new_bonds_between_host_atoms_angstrom": {"O223–Zr229": 2.12, "O223–Zr249": 2.41, "O223–Zr255": 2.18, "O243–Zr275": 2.16, "O266–Zr275": 2.67}, "broken_bonds_angstrom": {"Zr207–O223": 3.96, "O223–Zr231": 3.87, "Zr227–O243": 4.42, "Zr229–O243": 3.74}, "largest_move_of_a_host_atom_angstrom": {"within 5 Å": 2.88, "beyond": 2.11}}}, "other_minima_without_the_electronic_search": {"r²SCAN": [{"eV_higher": 0.51, "bonded_to": "three Zr"}, {"eV_higher": 0.71, "bonded_to": "three Zr"}, {"eV_higher": 2.35, "bonded_to": "one O"}]}, "electrons": {"HSE06": {"oxide_edges_nearest_the_defect_in_the_clean_stack_eV": {"valence": -4.55}, "those_edges_as_the_layer_of_defects_shifts_them_eV": {"valence": -4.47, "conduction": 0.74}, "peaks_that_it_adds_in_that_gap": "none found", "bader_electrons_gained_by_the_electrode": -0.32, "bader_charges": {"H289": -0.62, "Zr231": 2.67, "Zr207": 2.69, "Zr227": 2.69}, "their_changes_from_the_clean_stack": {"Zr231": -0.07, "Zr207": -0.04, "Zr227": -0.01}, "spin_on_the_near_atoms_muB": 0.0, "shift_of_the_oxide's_bands_eV_by_distance_from_that_interface": {"5 Å": 0.14, "8 Å": 0.14, "11 Å": 0.06, "14 Å": 0.02, "17 Å": 0.01}}, "LAK": {"oxide_edges_nearest_the_defect_in_the_clean_stack_eV": {"valence": -3.9}, "those_edges_as_the_layer_of_defects_shifts_them_eV": {"valence": -3.86, "conduction": 0.42}, "peaks_that_it_adds_in_that_gap": "none found", "bader_electrons_gained_by_the_electrode": -0.41, "bader_charges": {"Zr231": 2.66, "Zr207": 2.68, "Zr227": 2.68}, "their_changes_from_the_clean_stack": {"Zr231": -0.07, "Zr207": -0.04, "Zr227": -0.01}, "spin_on_the_near_atoms_muB": 0.0, "shift_of_the_oxide's_bands_eV_by_distance_from_that_interface": {"5 Å": 0.13, "8 Å": 0.09, "11 Å": 0.03, "14 Å": 0.0, "17 Å": 0.0}}, "r²SCAN": {"oxide_edges_nearest_the_defect_in_the_clean_stack_eV": {"valence": -3.79, "conduction": 0.36}, "those_edges_as_the_layer_of_defects_shifts_them_eV": {"valence": -3.74, "conduction": 0.41}, "peaks_that_it_adds_in_that_gap": "none found", "bader_electrons_gained_by_the_electrode": -0.39, "bader_charges": {"H289": -0.63, "Zr231": 2.62, "Zr207": 2.64, "Zr227": 2.65}, "their_changes_from_the_clean_stack": {"Zr231": -0.07, "Zr207": -0.04, "Zr227": -0.02}, "spin_on_the_near_atoms_muB": 0.0, "shift_of_the_oxide's_bands_eV_by_distance_from_that_interface": {"5 Å": 0.13, "8 Å": 0.1, "11 Å": 0.03, "14 Å": 0.0, "17 Å": 0.0}}}, "run_times": ["search of the defect's forms with the learned potential PET-MAD (289 atoms): 248 s on 16 vCPUs (AMD EPYC).", "relaxation with r²SCAN (288 atoms): 156 s on 16 vCPUs (AMD EPYC).", "single point with r²SCAN, 5 runs (288 to 289 atoms): 542 to 1,011 s each on 32 vCPUs (AMD EPYC, Intel Xeon).", "relaxation with r²SCAN, 9 runs (288 to 289 atoms): 339 to 1,404 s each on 32 vCPUs (AMD EPYC, Intel Xeon).", "relaxations with a learned potential, and not DFT (289 atoms): 17 s on one shared H100.", "single point with HSE06, 2 runs (288 atoms): 288 to 314 s each on one H200.", "relaxation with HSE06, 2 runs (288 atoms): 127 to 131 s each on one H100.", "relaxation with HSE06 (289 atoms): 99 s on one H200.", "run in the DFT code that needed a larger machine (289 atoms): 5,317 s on 60 vCPUs (AMD EPYC).", "single point with HSE06 (289 atoms): 310 s on one H100.", "single point with LAK, 2 runs (288 to 289 atoms): 713 to 827 s each on 32 vCPUs (AMD EPYC)."]}